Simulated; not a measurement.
{"formula": "La2Ag4InSn3", "space_group": "P-4m2", "property": "Bader charges", "method": {"name": "r²SCAN, with Bader's analysis of the density", "program": "our DFT code", "known_error": "In our tests on over 100 crystals, our DFT code's and VASP's mean charges of an element differed by 0.01 e in the median, and by about 0.3 e at most, in perchlorates, where our DFT code's match a calculation with all the electrons."}, "notes": ["Sites are numbered by element in the order of the structure's list, and are given only where an element's atoms differ by 0.05 e or more.", "A Bader charge is not an oxidation state: in a salt it's usually smaller, and in an alloy it also counts how the atoms share the space.", "Our own script averages the atoms' charges, and gives any maximum of the density on a bond between two like atoms of a non-metal or metalloid to those atoms.", "Electrons between the atoms, as in an electride, count as an atom's unless the density has a maximum there.", "The values leave out spin–orbit coupling."], "structure": {"cell": {"a": 4.55, "c": 11.819}, "sites": [["La", "2g", 0, 0.5, 0.2393], ["Ag", "1a", 0, 0, 0], ["Ag", "1b", 0.5, 0.5, 0], ["Ag", "2g", 0, 0.5, 0.6398], ["In", "1c", 0.5, 0.5, 0.5], ["Sn", "1d", 0, 0, 0.5], ["Sn", "2g", 0, 0.5, 0.8649]], "relaxed_in": "r²SCAN", "starting_structure": "a calculated one from the Alexandria database"}, "values": {"mean_charges_e": {"La": 1.55, "Ag": -0.57, "In": 0.08, "Sn": -0.29}, "charges_of_unlike_sites_e": {"Ag1": -0.43, "Ag2": -0.43, "Ag3": -0.72, "Sn1": -0.15, "Sn2": -0.37}, "mean_basin_volumes_Å3": {"La": 25.1, "Ag": 22.9, "In": 23.8, "Sn": 26.4}}, "ground_state": {"method": "r²SCAN", "program": "our DFT code", "energy_above_hull_meV_per_atom": 23, "magnetic_order": "none"}, "run_times": {"this_property": ["Our DFT code, r²SCAN single point with Bader charges (10 atoms, 384 k-points): 44 s on 4 vCPUs (AMD EPYC)."]}}